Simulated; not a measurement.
{"formula": "SrPb2GeTe4", "space_group": "P2/m", "property": "effective masses", "method": {"name": "r²SCAN+rVV10 without spin–orbit coupling or phonons, as the bare bands' conductivity masses, averaged over each edge's carriers at 300 K", "program": "The DFT code and BoltzTraP2 26.3.1", "known_error": "In our tests on two lead chalcogenides, of whose gaps spin–orbit coupling takes much, masses without it were about four times the measured ones or more."}, "notes": ["A carrier's mass is the harmonic mean over directions.", "The distance to the next band is the least at one k-point, among the states within 0.1 eV of the edge.", "A density-of-states mass gives the effective density of states at 300 K, and can lie under the conductivity mass where a band isn't parabolic.", "Coordinates of k are in the reciprocal axes of the conventional cell.", "The remaining notes are on the crystal's structure and ground state.", "The ground state's two gaps alone don't show whether spin–orbit coupling has inverted the bands.", "Without spin–orbit coupling, the gap in r²SCAN+rVV10 of a compound of Pb, Bi or Po can be far wider than the real one, as it is in PbTe and Bi₂Te₃.", "With spin–orbit coupling a gap in r²SCAN+rVV10 is usually too narrow, unless the bands are inverted, so it needn't be nearer the real one than the gap without."], "caution": "Some of these results are doubtful; see the notes after them.", "structure": {"cell": {"a": 7.857, "b": 4.526, "c": 7.897, "beta": 109.34}, "sites": [["Sr", "1a", 0, 0, 0], ["Pb", "1e", 0.5, 0.5, 0], ["Pb", "1g", 0.5, 0, 0.5], ["Ge", "1f", 0, 0.5, 0.5], ["Te", "2m", 0.2348, 0, 0.7308], ["Te", "2n", 0.2442, 0.5, 0.2625]], "relaxed_in": "r²SCAN+rVV10", "starting_structure": "a calculated one from the Alexandria database"}, "values": {"electron_mass_mₑ": 0.18, "electron_masses_by_direction_mₑ": {"at 2° from [101]": 0.12, "along b": 0.22, "at 2° from [10−1]": 0.25}, "electron_density_of_states_mass_mₑ": 0.29, "effective_density_of_conduction_states_at_300_K_per_cm3": 4e+18, "conduction_bottom_at": "zone-boundary point k = (0.5, 0.5, −0.5)", "distance_to_the_next_conduction_band_eV": 0.0, "hole_mass_mₑ": 0.4, "hole_masses_by_direction_mₑ": {"along [10−1]": 0.35, "along b": 0.4, "along [101]": 0.46}, "hole_density_of_states_mass_mₑ": 0.35, "effective_density_of_valence_states_at_300_K_per_cm3": 5.1e+18, "valence_top_at": "zone-boundary point k = (0.5, 0, 0)", "distance_to_the_next_valence_band_eV": 0.57}, "ground_state": {"method": "r²SCAN+rVV10", "program": "dft", "energy_above_hull_meV_per_atom": 73, "magnetic_order": "none"}, "notes_on_the_results": {"notes": ["Spin–orbit coupling, which is left out, takes much of HSE06's gap, so the real masses may be far from these, and even several times lighter."]}, "run_times": {"this_property": ["r²SCAN+rVV10 single point with band energies, 6 runs (8 atoms, 96 k-points): from 5 s (bands at 72 k-points) to 19 s (bands at 259 k-points) on 16 vCPUs, summing to 61 s.", "BoltzTraP2, band interpolation and Boltzmann transport (8 atoms, 5 bands, 631 irreducible k-points): 27 s on 4 vCPUs (Intel Xeon).", "Together these used 18 vCPU-minutes."]}}